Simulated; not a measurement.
{"formula": "Pd", "space_group": "Fm-3m", "property": "relaxed structure and ground state", "method": {"name": "r²SCAN+D3", "program": "dft", "in_general": "The crystal is relaxed with density functional theory in a plane-wave PAW code, using r²SCAN+D3, with spin. That is r²SCAN, a meta-GGA functional, with the D3(BJ) correction for dispersion forces. DFT starts from a learned potential's guess (PET-MAD or PET-OMat) where that lies near the starting structure, and from the starting structure too where the guess goes far. A few collinear magnetic orders are tried wherever a moment survives, and the relaxation keeps the starting symmetry unless such an order lowers it. All this is at 0 K, for perfectly ordered crystals, without zero-point energy, spin–orbit coupling or a Hubbard U. D3 adds an attraction between pairs of atoms, whose strength goes by their elements and their numbers of neighbours. It is used with Becke–Johnson damping and without its three-body term. D4 has one, but its pair terms differ too, since they depend on charges and have other fitted numbers. In the binding between layers, chains or molecules, that difference outweighed the triples in about half of 38 crystals that we compared. For some elements the pairs' strength can change abruptly with the number of neighbours, which put steps of up to 75 meV per atom in the energies of their measured crystals as we scaled the cells. Such steps turned up with Cr, Mn, Fe, Co, Ni, Ge, Mo, Tc, Ru, Pd, In, Sn, W, Re, Tl and Pb, though seldom with some of them."}, "notes": ["The dispersion term of r²SCAN+D3 can change abruptly with an atom's number of neighbours. As we scaled measured crystals' cells, this put steps of up to 2 meV per atom in the energies of some with Pd. We didn't check this crystal or its elements' references for such a step. One could make its cell and energy wrong."], "caution": "Some of these results are doubtful; see the notes after them.", "structure": {"cell": {"a": 3.889}, "sites": [["Pd", "4a", 0, 0, 0]], "relaxed_in": "r²SCAN+D3", "starting_structure": "a measured one from the Crystallography Open Database", "before_relaxation": {"space_group": "Fm-3m", "cell": {"a": 3.893}, "sites": [["Pd", "4a", 0, 0, 0]]}}, "values": {"volume_Å3_per_atom": 14.7, "density_g_per_cm3": 12.02, "formation_energy_eV_per_atom": 0.0, "band_gap_eV": 0.0, "magnetic_order": "ferromagnetic", "net_spin_moment_μB_per_formula_unit": 0.41, "largest_atomic_spin_moment_μB": 0.43}, "measured": ["Measured at an unlisted temperature: a = 3.890 Å (Wyckoff, Crystal Structures, volume 1, 1963; COD 9008478). The relaxed volume is 0.1% smaller.", "The calculation began from the structure of COD 9009820 (Ellner, Journal of the Less Common Metals, 1981, doi:10.1016/0022-5088(81)90140-5)."], "notes_on_the_results": {"notes": ["Relaxed Pd: space group Fm-3m, 1 atom in the primitive cell, 14.70 Å³ per atom, 12.02 g/cm³", "Neighbours: Pd has 12 Pd at 2.75 Å [cuboctahedron].", "Formation energy: 0.000 eV per atom, from fcc Pd (space group Fm-3m, ferromagnetic in r²SCAN+D3, unlike the real metal; the moments lower it by about 10 meV per atom).", "Magnetism: ferromagnetic, with a net moment of 0.41 μB per formula unit (μ₀M = 0.327 T). The moments within atomic spheres, whose radii are about 0.4 of each atom's shortest bond and so grow with it, are Pd 0.43 μB. DFT often gives a metal weak moments that the real one lacks, so these may not be real.", "This is the lowest state found from seven collinear starts. On the structure relaxed from parallel spins, rougher runs with fewer k-points give the states these energies in meV per Pd: parallel, 0; no moments, +9.9. With each relaxed and with the full k-points, the best other state lies 10.6 meV per Pd higher.", "Band gap (r²SCAN+D3): none, so it is a metal. The density of states at the Fermi level, averaged over about 0.1 eV, is 1.37 per eV per atom. Its spin polarisation is 76%, in favour of the minority spin."]}, "run_times": {"this_calculation": ["r²SCAN+D3 single point, 9 runs: from 1 s (1 atom, 15×15×15 k-mesh, light settings) to 18 s (4 atoms, 1,024 k-points, spin-polarised, light settings) on 4 vCPUs, summing to 72 s.", "r²SCAN+D3 relaxation, 3 runs (1 atom): from 10 s (24×24×24 k-mesh, 6 steps) to 14 s (24×24×24 k-mesh, spin-polarised, 4 steps) on 4 vCPUs (AMD EPYC), summing to 35 s.", "r²SCAN+D3 single point with band energies (1 atom, 24×24×24 k-mesh, bands at 413 k-points, spin-polarised): 7 s on 4 vCPUs (AMD EPYC).", "s-dftd3, D3 dispersion energies at several volumes (1 atom): 1 s on 4 vCPUs (Intel Xeon).", "Together these used 7.7 vCPU-minutes."]}}